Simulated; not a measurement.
{"formula": "Sm3Ir2Si2", "space_group": "Cmcm", "property": "surface energy and work function", "of": {"face": "(1 0 0)", "termination": "Sm3Ir2Si2, with Sm3Ir2Si2 at 2.06 Å beneath it as cut"}, "method": {"name": "r²SCAN on a slab", "program": "our DFT code", "known_error": "In our r²SCAN tests, work functions were 0.2 eV too low on average and up to 0.7 (37 faces of 16 crystals), and five elements' mean surface energies within 21% of measurement; compounds' are untested."}, "notes": ["The surface stress is rough: in our test on one face of a metal, it went from 0.8 to 1.9 N/m with the mesh and the thickness.", "The cut breaks 14.2 Sm–Ir (2.97 to 3.48 Å), 11.3 Sm–Si (3.06 to 3.10 Å), 8.5 Sm–Sm (3.49 to 3.59 Å) and 5.7 Ir–Si (2.45 Å) bonds per nm², for the two new faces together.", "The slab is bare and stoichiometric. A learned potential (PET-OMat) chose its cut and starting positions, from which r²SCAN relaxed it. A reconstruction may have been missed, and no other thickness was tried.", "The values leave out spin–orbit coupling.", "The remaining notes are on the crystal's structure and ground state.", "Sm is calculated as trivalent, with its 4f electrons held in the core, so their moment and levels are left out. Its PAW file is pslibrary's, regenerated with an added f projector that was set by agreement with VASP.", "The ground state's values with spin–orbit coupling are our DFT code's without it, plus the changes that VASP finds in r²SCAN, since our DFT code can't add it with our PAW files that hold 4f electrons in the core."], "values": {"surface_energy_J_per_m2": 1.7, "work_function_eV": 3.56, "tensile_surface_stress_averaged_over_directions_N_per_m": 3.1, "outer_atoms_move_out_from_slab_middle_A": {"Sm": 0.14, "Ir": {"least": -0.19, "greatest": -0.07}, "Si": -0.04}}, "structure": {"cell": {"a": 4.12, "b": 10.602, "c": 13.329}, "sites": [["Sm", "4c", 0, 0.02, 0.25], ["Sm", "8f", 0, 0.271, 0.6044], ["Ir", "4a", 0, 0, 0], ["Ir", "4c", 0, 0.3187, 0.25], ["Si", "8f", 0, 0.4408, 0.0879]], "relaxed_in": "r²SCAN", "starting_structure": "a measured one from the Crystallography Open Database", "slab": {"atoms": 70, "thickness_A": 10.3, "surface_cell": {"a": 10.6, "b": 13.33, "gamma": 90.0}}}, "ground_state": {"method": "r²SCAN", "program": "our DFT code", "energy_above_hull_meV_per_atom": 0, "magnetic_order_without_4f_moments": "none"}, "run_times": {"this_property": ["The learned potential PET-OMat, first guess at the structure, which DFT may not use (14 atoms): 7 s on 4 vCPUs (Intel Xeon).", "The learned potential PET-OMat, screening and relaxations of candidate slabs, 3 runs (at most 112 atoms): from 33 s (1 face) to 5.0 min (14 faces) on 16 vCPUs (Intel Xeon), summing to 6.1 min.", "Our DFT code, r²SCAN relaxation in a fixed cell, 3 runs (cell with vacuum): from 33 s (14 atoms, 81 k-points, 5 steps) to 92 s (70 atoms, 12 k-points, 6 steps) on 16 vCPUs (Intel Xeon), summing to 3.0 min.", "Our DFT code, r²SCAN single point, 6 runs: from 26 s (14 atoms, 980 k-points) to 1.9 min (14 atoms, 960 k-points) on 16 vCPUs, summing to 5.6 min.", "Together these used 3.9 vCPU-hours.", "These runs were for 3 cuts of its faces together."]}}